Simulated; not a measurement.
{"formula": "V2O3", "space_group": "C2/c", "property": "refractive index and optical absorption", "method": {"name": "r²SCAN+U by independent particles, moved to HSE06's gap, without excitons, local fields, phonons or spin–orbit coupling", "program": "dft", "known_error": "We have no test on magnets, and in our tests on 54 other crystals with direct gaps over 1.2 eV, it missed the refractive index measured below the gap by 3% on average."}, "notes": ["HSE06 can hold up moments and open a false gap in a compound that is really a metal, as many with one d electron or a mixed valence are.", "The onsets share the error of HSE06's gap. In our tests on seven magnetic oxides of Ti or V, HSE06's gap was 0.9 to 2.2 eV wider than the measured one.", "The remaining notes are on the crystal's structure and ground state.", "In our tests on oxides, the gap in r²SCAN with a U missed measured ones by 0.5 eV on average, and was about as often too wide as too narrow.", "r²SCAN+U can choose the wrong magnetic order, or give one to a crystal that really has none."], "caution": "Some of these results are doubtful; see the notes after them.", "values": {"refractive_index_at_long_wavelengths": 2.45, "electronic_permittivity": 5.98, "refractive_index_at_589_nm": 2.82, "refractive_index_at_589_nm_by_polarisation": {"along b": 2.42, "at 19° from c": 2.77, "at 52° from a": 3.21}, "birefringence_at_long_wavelengths": 0.304, "birefringence_at_589_nm": 0.793, "abbe_number": null, "onset_of_direct_absorption_at_1_per_μm_eV": 2.21, "onset_above_band_gap_eV": 0.09, "onset_of_direct_absorption_at_10_per_μm_eV": 2.53, "direct_absorption_at_589_nm_per_μm": 0, "efficiency_of_an_ideal_solar_cell_0.5_μm_thick_by_direct_absorption_percent": 17.5}, "structure": {"cell": {"a": 8.631, "b": 5.074, "c": 5.545, "beta": 123.34}, "sites": [["V", "8f", 0.0955, 0.2469, 0.0482], ["O", "4e", 0, 0.0696, 0.25], ["O", "8f", 0.1527, 0.4, 0.7579]], "relaxed_in": "r²SCAN+U (U = 1 eV on V)", "starting_structure": "a measured one from the Crystallography Open Database"}, "measured": ["The measured optical gap is about 0.5 eV, at 100 K, by reflectance and ellipsometry, on a polycrystalline film, taken here to be of the form with space group C2/c (Qazilbash et al., arXiv:0803.2739, 2008).", "A measured optical gap includes the effect of vibrations, which usually narrow it, by as much as 1 eV in the widest gaps. The exciton's binding lowers it too, and only some calculations include that. It can lie above a calculated one where the gap is indirect or forbidden, or where it is read from a Tauc plot, which depends on the kind of transition that is assumed."], "ground_state": {"method": "r²SCAN+U", "program": "dft", "energy_above_hull_meV_per_atom": 0, "magnetic_order": "antiferromagnetic", "kind_of_order_is_decided_in_this_method": false}, "notes_on_the_results": {"notes": ["Every transition is moved up by 1.34 eV, which makes the least direct gap 2.21 eV, as in HSE06. The band gap in HSE06 is 2.12 eV, and without phonons nothing is absorbed between the two.", "The transition across r²SCAN+U's least direct gap is weak: its Kane energy 2|p|²/m is 0.14 eV, as a mean over polarisations. No transition at that point up to 3.0 eV higher has a mean Kane energy of 1 eV.", "Some polarisation reaches 1 per μm at 2.21 eV, and at 2.34 eV all of them do, a spread of 0.13 eV.", "Up to 9 eV, the mean ε₂, smoothed, has peaks of 3.7 at 2.7 eV and 4.6 at 5.4 eV.", "The mean index rises by 0.2928 from 656 to 486 nm, for an Abbe number of 6.2, which doesn't count, since the crystal absorbs at or near those wavelengths.", "Sunlight (AM1.5G) offers 12.1 mA/cm² above the band gap of 2.12 eV, of which a film 500 nm thick on a mirror, with no reflection at its front, absorbs 10.5. With only the radiative loss of a perfect absorber with that gap, a film's efficiency would be 17.5%. That is as uncertain as the absorption near the edge.", "The shift exceeds the gap that it corrects, so the strength of the absorption near the edge is uncertain. Where that absorption is strong, the index is uncertain too, even at long wavelengths. In a magnet one shift for all transitions is crude, and those within an ion's own shell, which colour many such crystals, are missing.", "The remaining notes are on the crystal's structure and ground state.", "The magnetic order is undecided, since the states that were compared may fill their orbitals differently.", "Against the structure on which the magnetic orders were first compared, the lowest one's relaxation strains the crystal by up to 2.5% and shifts atoms by up to 0.07 Å."]}, "run_times": {"this_property": ["HSE06 single point with band energies (20 atoms, 32 k-points, bands at 4 k-points, spin-polarised): 5.5 min on 16 vCPUs (Intel Xeon).", "r²SCAN+U single point with independent-particle optics, 2 runs (20 atoms, 200 k-points, spin-polarised): 80 s (1 k-point for the optics, 65 empty bands) and 20 min (90 empty bands) on 16 vCPUs (AMD EPYC).", "Together these used 7.2 vCPU-hours."]}}